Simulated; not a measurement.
{"material": "β-Al₀.₅In₀.₂₅Ga₁.₂₅O₃/β-Al₀.₇₅In₀.₅Ga₀.₇₅O₃ on β-Al₀.₇₅In₀.₅Ga₀.₇₅O₃(−201)", "family": "junctions of β-Ga₂O₃'s alloys", "design": {"substrate": "beta-Al0.75In0.5Ga0.75O3", "face": "-201", "first": "beta-Al0.5In0.25Ga1.25O3", "second": "beta-Al0.75In0.5Ga0.75O3"}, "junction": "β-Al₀.₅In₀.₂₅Ga₁.₂₅O₃/β-Al₀.₇₅In₀.₅Ga₀.₇₅O₃ on β-Al₀.₇₅In₀.₅Ga₀.₇₅O₃(−201)", "structure": "β-gallia", "substrate": "β-Al₀.₇₅In₀.₅Ga₀.₇₅O₃", "face": "(−201)", "method": {"program": "dft", "version": "0.2.0 for most permittivities and relaxations of superlattices", "settings": "PAW at 520 eV. Each layer is relaxed in r²SCAN as a strained bulk crystal. Its band edges are those of a dielectric-dependent hybrid, which is PBE0 with its share of exact exchange set once to the inverse of the layer's electronic permittivity in r²SCAN. r²SCAN adds the shifts from a finer k-mesh and from spin–orbit coupling. The potentials at the atoms of an r²SCAN superlattice line up the two layers, whose middles are held while the interfaces relax, and the barriers are the mean of its two interfaces'."}, "check_against_measurements": {"summary": "The barrier for electrons was compared with 10 measured junctions of β-(Al,Ga)₂O₃ on β-Ga₂O₃ (Bhuiyan et al., 2020, 2021 and 2023; Wakabayashi et al., 2018), each a valence offset from photoemission plus measured gaps, with up to 52% Al, which was rounded to eighths. Its mean error was 0.07 eV in a value and 0.12 eV in a change between two junctions, but nine of the ten come from one laboratory and are uncertain by 0.15 to 0.2 eV, and four are on (100), which isn't offered here since its calculated value depends by up to 0.2 eV on where the alloy's cell is cut. The barrier for holes, on which the type of alignment rests, failed its check, and the face's effect, alloys with In or more Al, other substrates and the gaps are unchecked.", "properties": {"barrier for electrons": {"bar": "met", "least_change_taken_as_resolved": "0.2 eV"}}, "failed": {"barrier for holes": "an error in a change of 0.133 eV, against a bar of 0.06 and 0.125 for predicting no change"}}, "warnings": "An alloy is one small ordered cell, the interfaces are undoped, and the atoms don't vibrate. Whether a layer could be grown, or would relax its strain, separate or take another structure, is untested.", "definitions": "The barrier for electrons is the second layer's conduction edge less the first's, and that for holes is the first's valence edge less the second's. Of the four methods, the last is the result, and the only one that the check against measurements speaks of. The substrate only sets the lattice in the plane. Strain is positive under tension, against a lattice that in an alloy is interpolated linearly between calculated ones.", "barriers_from_the_first_layer_into_the_second_eV": {"r²SCAN": {"electrons": 0.04, "holes": -0.109}, "HSE06": {"electrons": 0.011, "holes": -0.109}, "dielectric-dependent hybrid": {"electrons": 0.026, "holes": -0.071}, "that hybrid with spin–orbit coupling": {"electrons": 0.026, "holes": -0.07}}, "calculated_alignment": "between straddling and staggered, as one barrier is under 0.1 eV", "layers": [{"material": "β-Al₀.₅In₀.₂₅Ga₁.₂₅O₃", "is_an_ordered_model_of_an_alloy": true, "strains_along_the_cell_vectors_in_the_plane_percent": [1.29, 0.98], "principal_strains_in_the_plane_percent": [0.98, 1.29], "strain_along_the_growth_percent": -0.96, "mean_bonds_A": {"In–O": 2.145, "Al–O": 1.968, "Ga–O": 2.01, "Ga–O in tetrahedra": 1.852}, "electronic_permittivity_r2scan": 3.62, "share_of_exact_exchange": 0.277, "orbitals_of_the_edges_r2scan": {"valence": {"O 2p": 0.984, "Ga 3d": 0.009}, "conduction": {"O 2s": 0.292, "O 2p": 0.062, "In 5s": 0.138, "Al 3s": 0.079, "Ga 4s": 0.418, "Ga 4p": 0.006}}, "gap_eV": {"r²SCAN": 2.904, "HSE06": 4.003, "dielectric-dependent hybrid": 5.0, "that hybrid with spin–orbit coupling": 5.001}, "structure_before_relaxing_A": {"symbols": ["O", "O", "O", "O", "O", "O", "O", "O", "O", "O", "O", "O", "In", "Al", "Ga", "Al", "Ga", "Ga", "Ga", "Ga"], "cell": [[15.048914, 0.0, 0.0], [0.0, 3.084, 0.0], [3.410726, 0.0, 4.659925]], "positions": [[3.34359, 0.0, 1.011204], [10.868047, 1.542, 1.011204], [13.316203, 0.0, 1.025183], [5.791746, 1.542, 1.025183], [8.368104, 0.0, 1.23488], [15.892561, 1.542, 1.23488], [10.091536, 0.0, 3.425045], [2.567079, 1.542, 3.425045], [5.143437, 0.0, 3.634741], [12.667894, 1.542, 3.634741], [15.116051, 0.0, 3.648721], [7.591594, 1.542, 3.648721], [5.137095, 0.0, 0.02796], [12.661552, 1.542, 0.02796], [13.322545, 0.0, 4.631965], [5.798088, 1.542, 4.631965], [15.007641, 0.0, 1.794071], [7.483184, 1.542, 1.794071], [3.451999, 0.0, 2.865854], [10.976456, 1.542, 2.865854]]}, "structure_after_relaxing_A": {"symbols": ["O", "O", "O", "O", "O", "O", "O", "O", "O", "O", "O", "O", "In", "Al", "Ga", "Al", "Ga", "Ga", "Ga", "Ga"], "cell": [[15.048914, 0.0, 0.0], [0.0, 3.084, 0.0], [3.508052, 0.0, 4.646438]], "positions": [[3.1655, 0.0, 1.033072], [11.031286, 1.542, 0.970451], [13.344326, 0.0, 0.953522], [5.893462, 1.542, 1.126523], [8.498882, 0.0, 1.261038], [15.867955, 1.542, 1.200966], [10.347051, 0.0, 3.366946], [2.55698, 1.542, 3.458883], [5.067906, 0.0, 3.720348], [12.836625, 1.542, 3.657603], [15.247679, 0.0, 3.631363], [7.448893, 1.542, 3.607382], [5.095534, 0.0, -0.016229], [12.685351, 1.542, -0.005274], [13.523739, 0.0, 4.636718], [5.741765, 1.542, 4.633778], [15.015589, 0.0, 1.758106], [7.591055, 1.542, 1.745953], [3.40819, 0.0, 2.897447], [11.201893, 1.542, 2.825786]]}}, {"material": "β-Al₀.₇₅In₀.₅Ga₀.₇₅O₃", "is_an_ordered_model_of_an_alloy": true, "strains_along_the_cell_vectors_in_the_plane_percent": [0.0, 0.0], "principal_strains_in_the_plane_percent": [0.0, 0.0], "strain_along_the_growth_percent": 0.19, "mean_bonds_A": {"In–O": 2.14, "Al–O": 1.976, "Al–O in tetrahedra": 1.802, "Ga–O in tetrahedra": 1.841}, "electronic_permittivity_r2scan": 3.53, "share_of_exact_exchange": 0.283, "orbitals_of_the_edges_r2scan": {"valence": {"O 2p": 0.97, "Al 3p": 0.011, "Ga 4p": 0.005}, "conduction": {"O 2s": 0.272, "O 2p": 0.106, "In 5s": 0.235, "In 5p": 0.016, "Al 3s": 0.092, "Al 3p": 0.006, "Ga 4s": 0.267, "Ga 4p": 0.006}}, "gap_eV": {"r²SCAN": 2.835, "HSE06": 3.904, "dielectric-dependent hybrid": 4.955, "that hybrid with spin–orbit coupling": 4.957}, "structure_before_relaxing_A": {"symbols": ["O", "O", "O", "O", "O", "O", "O", "O", "O", "O", "O", "O", "In", "Al", "In", "Al", "Al", "Ga", "Ga", "Ga"], "cell": [[15.048914, 0.0, 0.0], [0.0, 3.084, 0.0], [3.455896, 0.0, 4.711415]], "positions": [[3.353391, 0.0, 1.022377], [10.877848, 1.542, 1.022377], [13.32614, 0.0, 1.036511], [5.801683, 1.542, 1.036511], [8.380074, 0.0, 1.248525], [15.904531, 1.542, 1.248525], [10.124736, 0.0, 3.46289], [2.600279, 1.542, 3.46289], [5.178669, 0.0, 3.674904], [12.703126, 1.542, 3.674904], [15.151418, 0.0, 3.689038], [7.626961, 1.542, 3.689038], [5.137366, 0.0, 0.028268], [12.661823, 1.542, 0.028268], [13.367444, 0.0, 4.683147], [5.842987, 1.542, 4.683147], [15.025032, 0.0, 1.813895], [7.500575, 1.542, 1.813895], [3.479778, 0.0, 2.89752], [11.004235, 1.542, 2.89752]]}, "structure_after_relaxing_A": {"symbols": ["O", "O", "O", "O", "O", "O", "O", "O", "O", "O", "O", "O", "In", "Al", "In", "Al", "Al", "Ga", "Ga", "Ga"], "cell": [[15.048914, 0.0, 0.0], [0.0, 3.084, 0.0], [3.494839, 0.0, 4.720564]], "positions": [[3.14277, 0.0, 1.072826], [11.17286, 1.542, 1.003584], [13.524986, -0.0, 0.927576], [5.766944, 1.542, 1.174625], [8.30814, 0.0, 1.329552], [15.851182, 1.542, 1.266978], [10.226531, -0.0, 3.366419], [2.638506, 1.542, 3.485523], [5.074484, 0.0, 3.829403], [12.75805, 1.542, 3.551724], [15.380001, -0.0, 3.596582], [7.385471, 1.542, 3.708648], [5.039123, 0.0, -0.014775], [12.844232, 1.542, -0.005639], [13.514876, -0.0, 4.710899], [5.701887, 1.542, 4.771973], [15.109181, -0.0, 1.789042], [7.434282, 1.542, 1.858262], [3.459353, 0.0, 2.928656], [11.104676, 1.542, 2.853784]]}}], "superlattice": {"thicknesses_A": {"β-Al₀.₅In₀.₂₅Ga₁.₂₅O₃": 13.9, "β-Al₀.₇₅In₀.₅Ga₀.₇₅O₃": 14.2}, "atoms_held": [1, 4, 7, 10, 13, 16, 19, 22, 25, 28, 31, 34, 37, 40, 43, 46, 49, 52, 55, 58, 61, 64, 67, 70, 73, 76, 79, 82, 85, 88, 91, 94, 97, 100, 103, 106, 109, 112, 115, 118], "structure_before_relaxing_A": {"symbols": ["O", "O", "O", "O", "O", "O", "O", "O", "O", "O", "O", "O", "O", "O", "O", "O", "O", "O", "O", "O", "O", "O", "O", "O", "O", "O", "O", "O", "O", "O", "O", "O", "O", "O", "O", "O", "In", "In", "In", "Al", "Al", "Al", "Ga", "Ga", "Ga", "Al", "Al", "Al", "Ga", "Ga", "Ga", "Ga", "Ga", "Ga", "Ga", "Ga", "Ga", "Ga", "Ga", "Ga", "O", "O", "O", "O", "O", "O", "O", "O", "O", "O", "O", "O", "O", "O", "O", "O", "O", "O", "O", "O", "O", "O", "O", "O", "O", "O", "O", "O", "O", "O", "O", "O", "O", "O", "O", "O", "In", "In", "In", "Al", "Al", "Al", "In", "In", "In", "Al", "Al", "Al", "Al", "Al", "Al", "Ga", "Ga", "Ga", "Ga", "Ga", "Ga", "Ga", "Ga", "Ga"], "cell": [[15.048914, 0.0, 0.0], [0.0, 3.084, 0.0], [5.959759, 0.0, 28.101006]], "positions": [[3.1655, 0.0, 1.033072], [6.673552, 0.0, 5.67951], [10.181604, 0.0, 10.325948], [11.031286, 1.542, 0.970451], [14.539338, 1.542, 5.616889], [2.998476, 1.542, 10.263327], [13.344326, 0.0, 0.953522], [1.803464, 0.0, 5.59996], [5.311516, 0.0, 10.246398], [5.893462, 1.542, 1.126523], [9.401514, 1.542, 5.772961], [12.909566, 1.542, 10.419399], [8.498882, 0.0, 1.261038], [12.006934, 0.0, 5.907476], [15.514986, 0.0, 10.553914], [0.819041, 1.542, 1.200966], [4.327093, 1.542, 5.847404], [7.835145, 1.542, 10.493842], [10.347051, 0.0, 3.366946], [13.855103, 0.0, 8.013384], [17.363155, 0.0, 12.659822], [2.55698, 1.542, 3.458883], [6.065032, 1.542, 8.105321], [9.573084, 1.542, 12.751759], [5.067906, 0.0, 3.720348], [8.575958, 0.0, 8.366786], [12.08401, 0.0, 13.013224], [12.836625, 1.542, 3.657603], [16.344677, 1.542, 8.304041], [4.803815, 1.542, 12.950479], [15.247679, 0.0, 3.631363], [3.706817, 0.0, 8.277801], [7.214869, 0.0, 12.924239], [7.448893, 1.542, 3.607382], [10.956945, 1.542, 8.25382], [14.464997, 1.542, 12.900258], [11.055293, 0.0, 28.084777], [8.603586, 0.0, 4.630209], [12.111638, 0.0, 9.276647], [18.64511, 1.542, 28.095732], [1.144489, 1.542, 4.641164], [4.652541, 1.542, 9.287602], [13.523739, 0.0, 4.636718], [1.982877, 0.0, 9.283156], [5.490929, 0.0, 13.929594], [5.741765, 1.542, 4.633778], [9.249817, 1.542, 9.280216], [12.757869, 1.542, 13.926654], [15.015589, 0.0, 1.758106], [3.474727, 0.0, 6.404544], [6.982779, 0.0, 11.050982], [7.591055, 1.542, 1.745953], [11.099107, 1.542, 6.392391], [14.607159, 1.542, 11.038829], [3.40819, 0.0, 2.897447], [6.916242, 0.0, 7.543885], [10.424294, 0.0, 12.190323], [11.201893, 1.542, 2.825786], [14.709945, 1.542, 7.472224], [3.169083, 1.542, 12.118662], [13.666926, 0.0, 15.01214], [17.161765, 0.0, 19.732704], [5.60769, 0.0, 24.453268], [6.648102, 1.542, 14.942898], [10.142941, 1.542, 19.663462], [13.63778, 1.542, 24.384026], [9.000228, 0.0, 14.86689], [12.495067, 0.0, 19.587454], [15.989906, 0.0, 24.308018], [16.2911, 1.542, 15.113939], [4.737025, 1.542, 19.834503], [8.231864, 1.542, 24.555067], [3.783382, 0.0, 15.268866], [7.278221, 0.0, 19.98943], [10.77306, 0.0, 24.709994], [11.326424, 1.542, 15.206292], [14.821263, 1.542, 19.926856], [18.316102, 1.542, 24.64742], [5.701773, 0.0, 17.305733], [9.196612, 0.0, 22.026297], [12.691451, 0.0, 26.746861], [13.162662, 1.542, 17.424837], [16.657501, 1.542, 22.145401], [20.15234, 1.542, 26.865965], [15.59864, 0.0, 17.768717], [19.093479, 0.0, 22.489281], [7.539404, 0.0, 27.209845], [8.233292, 1.542, 17.491038], [11.728131, 1.542, 22.211602], [15.22297, 1.542, 26.932166], [10.855243, 0.0, 17.535896], [14.350082, 0.0, 22.25646], [17.844921, 0.0, 26.977024], [17.909627, 1.542, 17.647962], [6.355552, 1.542, 22.368526], [9.850391, 1.542, 27.08909], [15.563279, 0.0, 13.924539], [4.009204, 0.0, 18.645103], [7.504043, 0.0, 23.365667], [8.319474, 1.542, 13.933675], [11.814313, 1.542, 18.654239], [15.309152, 1.542, 23.374803], [8.990118, 0.0, 18.650213], [12.484957, 0.0, 23.370777], [15.979796, 0.0, 28.091341], [16.226043, 1.542, 18.711287], [19.720882, 1.542, 23.431851], [2.207048, 1.542, 0.051409], [10.584423, 0.0, 15.728356], [14.079262, 0.0, 20.44892], [17.574101, 0.0, 25.169484], [17.958438, 1.542, 15.797576], [6.404363, 1.542, 20.51814], [9.899202, 1.542, 25.238704], [13.983509, 0.0, 16.86797], [17.478348, 0.0, 21.588534], [5.924273, 0.0, 26.309098], [6.579918, 1.542, 16.793098], [10.074757, 1.542, 21.513662], [13.569596, 1.542, 26.234226]]}, "structure_after_relaxing_A": {"symbols": ["O", "O", "O", "O", "O", "O", "O", "O", "O", "O", "O", "O", "O", "O", "O", "O", "O", "O", "O", "O", "O", "O", "O", "O", "O", "O", "O", "O", "O", "O", "O", "O", "O", "O", "O", "O", "In", "In", "In", "Al", "Al", "Al", "Ga", "Ga", "Ga", "Al", "Al", "Al", "Ga", "Ga", "Ga", "Ga", "Ga", "Ga", "Ga", "Ga", "Ga", "Ga", "Ga", "Ga", "O", "O", "O", "O", "O", "O", "O", "O", "O", "O", "O", "O", "O", "O", "O", "O", "O", "O", "O", "O", "O", "O", "O", "O", "O", "O", "O", "O", "O", "O", "O", "O", "O", "O", "O", "O", "In", "In", "In", "Al", "Al", "Al", "In", "In", "In", "Al", "Al", "Al", "Al", "Al", "Al", "Ga", "Ga", "Ga", "Ga", "Ga", "Ga", "Ga", "Ga", "Ga"], "cell": [[15.048914, 0.0, 0.0], [0.0, 3.084, 0.0], [5.959759, 0.0, 28.101006]], "positions": [[3.146804, -0.0, 1.045108], [6.673552, 0.0, 5.67951], [10.187495, 0.0, 10.329474], [11.174846, 1.542, 0.982204], [14.539338, 1.542, 5.616889], [3.002875, 1.542, 10.271085], [13.412481, 0.0, 0.883708], [1.803464, 0.0, 5.59996], [5.326725, 0.0, 10.257061], [5.783779, 1.542, 1.12926], [9.401514, 1.542, 5.772961], [12.916543, 1.542, 10.426015], [8.323017, -0.0, 1.31121], [12.006934, 0.0, 5.907476], [15.515539, 0.0, 10.557561], [0.835526, 1.542, 1.214892], [4.327093, 1.542, 5.847404], [7.837547, 1.542, 10.499229], [10.331538, -0.0, 3.314886], [13.855103, 0.0, 8.013384], [17.360206, 0.0, 12.672594], [2.562222, 1.542, 3.467379], [6.065032, 1.542, 8.105321], [9.576155, 1.542, 12.748191], [5.075146, 0.0, 3.72207], [8.575958, 0.0, 8.366786], [12.07595, 0.0, 13.053645], [12.851356, 1.542, 3.670053], [16.344677, 1.542, 8.304041], [4.806574, 1.542, 12.96114], [15.249497, 0.0, 3.633182], [3.706817, 0.0, 8.277801], [7.235302, 0.0, 12.962049], [7.423535, 1.542, 3.650857], [10.956945, 1.542, 8.25382], [14.466506, 1.542, 12.918587], [11.003428, -0.0, 28.060646], [8.603586, 0.0, 4.630209], [12.112526, 0.0, 9.289543], [18.746216, 1.542, 28.014622], [1.144489, 1.542, 4.641164], [4.664054, 1.542, 9.305619], [13.538448, 0.0, 4.65353], [1.982877, 0.0, 9.283156], [5.502798, 0.0, 13.934039], [5.739316, 1.542, 4.657601], [9.249817, 1.542, 9.280216], [12.74177, 1.542, 13.975423], [15.035699, 0.0, 1.757269], [3.474727, 0.0, 6.404544], [6.999633, 0.0, 11.08751], [7.445962, 1.542, 1.807133], [11.099107, 1.542, 6.392391], [14.611911, 1.542, 11.059077], [3.413745, 0.0, 2.902844], [6.916242, 0.0, 7.543885], [10.425488, 0.0, 12.203898], [11.233586, 1.542, 2.840023], [14.709945, 1.542, 7.472224], [3.168908, 1.542, 12.13159], [13.691432, 0.0, 14.999043], [17.161765, 0.0, 19.732704], [5.602669, -0.0, 24.447663], [6.514514, 1.542, 14.92999], [10.142941, 1.542, 19.663462], [13.637154, 1.542, 24.37587], [8.947519, -0.0, 14.92015], [12.495067, 0.0, 19.587454], [15.976571, -0.0, 24.295475], [16.402792, 1.542, 15.105262], [4.737025, 1.542, 19.834503], [8.223696, 1.542, 24.547973], [3.960422, 0.0, 15.21947], [7.278221, 0.0, 19.98943], [10.772335, -0.0, 24.702798], [11.316957, 1.542, 15.196262], [14.821263, 1.542, 19.926856], [18.310078, 1.542, 24.63796], [5.717786, 0.0, 17.35883], [9.196612, 0.0, 22.026297], [12.701015, -0.0, 26.731164], [13.159343, 1.542, 17.417227], [16.657501, 1.542, 22.145401], [20.154119, 1.542, 26.860589], [15.594377, -0.0, 17.767639], [19.093479, 0.0, 22.489281], [7.552078, -0.0, 27.170675], [8.216226, 1.542, 17.474704], [11.728131, 1.542, 22.211602], [15.230379, 1.542, 26.924131], [10.853632, -0.0, 17.534668], [14.350082, 0.0, 22.25646], [17.829353, -0.0, 26.940965], [17.938829, 1.542, 17.603686], [6.355552, 1.542, 22.368526], [9.85419, 1.542, 27.066828], [15.619291, 0.0, 13.941728], [4.009204, 0.0, 18.645103], [7.502862, -0.0, 23.351838], [8.226827, 1.542, 14.008289], [11.814313, 1.542, 18.654239], [15.297781, 1.542, 23.356447], [8.976846, -0.0, 18.633305], [12.484957, 0.0, 23.370777], [15.974683, -0.0, 28.092276], [16.229068, 1.542, 18.69135], [19.720882, 1.542, 23.431851], [2.227044, 1.542, 0.00492], [10.569465, -0.0, 15.729736], [14.079262, 0.0, 20.44892], [17.558312, -0.0, 25.135643], [18.101959, 1.542, 15.736575], [6.404363, 1.542, 20.51814], [9.894646, 1.542, 25.215541], [13.981008, -0.0, 16.862724], [17.478348, 0.0, 21.588534], [5.928613, -0.0, 26.292888], [6.54679, 1.542, 16.78115], [10.074757, 1.542, 21.513662], [13.579084, 1.542, 26.222303]]}}, "run_times": ["r²SCAN relaxation of a strained layer in the DFT code, 2 runs (20 atoms): 35 to 43 s each on 16 vCPUs (AMD EPYC).", "r²SCAN bands and permittivity of a strained layer in the DFT code, 2 runs (20 atoms): 63 to 65 s each on 16 vCPUs (AMD EPYC).", "r²SCAN, HSE06, dielectric-dependent hybrid and spin–orbit levels of a strained layer in the DFT code, 2 runs (20 atoms): 42 to 48 s each on 16 vCPUs (AMD EPYC).", "r²SCAN relaxation of the superlattice (120 atoms): 85 s on 16 vCPUs (AMD EPYC)."]}